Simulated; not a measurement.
{"reaction": "LaCl3(NMe3) → LaCl3 + NMe3", "what": "Loss of NMe3 from trichloro(trimethylamine)lanthanum as a neutral molecule, in the gas", "ligands": {"NMe3": "trimethylamine"}, "about": "Each species is calculated as one uncharged molecule in vacuum, in its lowest form found, whatever its form in a real solid, liquid or vapour. Molecules are chosen to fill series, and some have never been made.", "series": ["Loss of NMe3 from MCl3(NMe3) as a neutral molecule, in the gas", "Loss of L from LaCl3L as a neutral molecule, in the gas"], "method": {"program": "Our DFT code, in Gaussian basis sets, with all electrons and scalar relativity (X2C).", "structures": "Shapes, conformers and spins were searched with the learned potential OrbMol-v2. The lowest few of each spin were then relaxed in PBE0-D3(BJ), which also gave the harmonic vibrations. That used x2c-TZVPPall on C and H, and the energies' basis on other atoms.", "energies": "Single points on those structures, each with a search for lower electronic states, in x2c-TZVPPall (quadruple zeta from K on) with added diffuse functions, and with no counterpoise correction. Open shells are unrestricted, and so is a singlet where that lowers it. Each species has the spin that is lowest in ωB97M-V, which is the main method. ωB97M(2) is a double hybrid.", "CCSD(T)": "On restricted Hartree–Fock orbitals, in x2c-TZVPPall, plus MP2's change on going to x2c-QZVPPall with added diffuse functions. Hf to Hg instead have cc-pwCVTZ-PP and cc-pwCVQZ-PP, with core potentials. The valence is correlated, with any shells just under it, and the rest is frozen. It isn't extrapolated to a complete basis.", "ωB97M-V in PySCF": "A repeat in a second code, PySCF, on the same structures, in def2-TZVPPD, which has core potentials beyond Kr and otherwise no relativity.", "thermal_terms": "An ideal gas at 1 bar, of rigid rotors with PBE0-D3(BJ)'s unscaled harmonic vibrations. The entropy of modes under about 100 cm⁻¹ is damped by Grimme's formula. Only one conformer counts, so entropies and free energies of floppy molecules are rough. All the methods share these terms, and the spin–orbit shift.", "charges_and_bond_orders": "Intrinsic charges and spin populations come from our DFT code's own form of intrinsic atomic orbitals, and bond orders are Wiberg–Mayer indices in similar orbitals.", "spin_orbit_coupling": "Its shift is that of self-consistent two-component PBE0, in a triple-zeta basis with spin–orbit core potentials on heavy atoms. A light degenerate radical has its first-order lowering instead, and a free F, Cl or Br atom has its hydride's shift plus that lowering (an atom's from our DFT code's built-in PBE atom)."}, "check_against_measurements": "This reaction counts as unchecked, as the check had too few cases like it. On 25 measured binding enthalpies of neutral ligands (mostly CO on transition metals, and amines and ethers on group 13), ωB97M-V is off by a mean of 13 kJ/mol (12%), and misses the marks that were set beforehand.", "check_of_the_search": "Of 139 random reactions that were searched again, with 2.5 times the effort and other random starts, 0 of 263 species and 2 of 32 saddles came out over 4 kJ/mol lower. The largest fall in a barrier was 41 kJ/mol (13%). The reaction enthalpies moved by a mean of 0.1 kJ/mol (0.04%). That leaves out 1 whose repeat hadn't ended.", "products_less_reactants": {"enthalpy_at_298_K_kJ_per_mol": {"ωB97M-V": 140.7, "PBE0-D3(BJ)": 137.5, "r²SCAN-D4": 132.9, "ωB97M(2)": 145.4, "CCSD(T)": 148.1, "ωB97M-V in PySCF": 145.1}, "agreement": "The 6 values agree on its sign. They span 15 kJ/mol, or 11% of ωB97M-V's.", "its_parts_kJ_per_mol": {"ωB97M-V electronic energy": 148.7, "spin–orbit shift": 0.0, "PBE0-D3(BJ) zero-point energy": -6.4, "heating to 298 K": -1.6}, "PBE0-D3(BJ)_entropy_at_298_K_J_per_mol_K": 167, "ωB97M-V_Gibbs_energy_at_1_bar_kJ_per_mol": {"298 K": 91, "500 K": 55, "700 K": 19}, "D3(BJ)_dispersion's_part_of_PBE0's_value_kJ_per_mol": 23.2}, "the_broken_bond_in_PBE0-D3(BJ)": {"ligand": "NMe3", "distances_Å": {"La–N": 2.572}, "bond_order": 0.39, "relaxed_force_constant_N_per_m": 83, "ligand's_intrinsic_charge_e": 0.24, "ligand's_Bader_charge_e": 0.1, "electronic_energy_to_part_the_unrelaxed_fragments_kJ_per_mol": 152, "their_relaxation_afterwards_kJ_per_mol": {"the rest": -3, "the ligand": -3}}, "ceilings_on_the_rate": {"method": "A rough ceiling, as no path was searched: the equilibrium constant, times the rate at which the two products would rejoin if every collision of hard spheres 5 Å across did so, and at most kT/h. A barrier to rejoining, a change of spin or the need to line up makes the real rate lower, perhaps by powers of ten. It's the forward rate alone, in the high-pressure limit, so a small molecule at a reactor's pressure can be far slower, and a surface far faster. The rates aren't checked against measurements, and an error of 10 kJ/mol changes one 8-fold at 300 °C. The methods share their entropies, whose error can be tenfold too, and isn't in the spread.", "200 °C": {"log10_of_the_rate_per_s": {"ωB97M-V": 3.2, "PBE0-D3(BJ)": 3.5, "r²SCAN-D4": 4.0, "ωB97M(2)": 2.7, "CCSD(T)": 2.4}, "spread_across_methods_in_powers_of_ten": 1.7, "in_ωB97M-V": {"set_by": "the products' parting", "ΔH_kJ_per_mol": 138, "log10_of_the_prefactor_of_exp(−ΔH/RT)_per_s": 18.4}}, "300 °C": {"log10_of_the_rate_per_s": {"ωB97M-V": 5.9, "PBE0-D3(BJ)": 6.2, "r²SCAN-D4": 6.6, "ωB97M(2)": 5.5, "CCSD(T)": 5.2}, "spread_across_methods_in_powers_of_ten": 1.4, "in_ωB97M-V": {"set_by": "the products' parting", "ΔH_kJ_per_mol": 136, "log10_of_the_prefactor_of_exp(−ΔH/RT)_per_s": 18.3}}, "400 °C": {"log10_of_the_rate_per_s": {"ωB97M-V": 7.8, "PBE0-D3(BJ)": 8.1, "r²SCAN-D4": 8.4, "ωB97M(2)": 7.5, "CCSD(T)": 7.3}, "spread_across_methods_in_powers_of_ten": 1.2, "in_ωB97M-V": {"set_by": "the products' parting", "ΔH_kJ_per_mol": 135, "log10_of_the_prefactor_of_exp(−ΔH/RT)_per_s": 18.3}}}, "species": [{"species": "LaCl3(NMe3)", "name": "trichloro(trimethylamine)lanthanum", "formula": "C3H9Cl3LaN", "spin": "singlet", "starts_relaxed": {"by the learned potential": 32, "by DFT, until clearly higher": 1}, "in_PBE0-D3(BJ)": {"bonds_to_the_centre": [{"ligand": "Cl", "count": 3, "distances_Å": {"La–Cl": 2.616}, "bond_order": 0.91, "relaxed_force_constant_N_per_m": 140, "ligand's_intrinsic_charge_e": -0.45}, {"ligand": "NMe3", "count": 1, "distances_Å": {"La–N": 2.572}, "bond_order": 0.39, "relaxed_force_constant_N_per_m": 83, "ligand's_intrinsic_charge_e": 0.24}], "angles_degrees": {"Cl–La–Cl": [120], "Cl–La–N": [92]}, "centre's_charge_e": {"intrinsic": 1.12, "Bader": 2.1}, "dipole_moment_D": 4.28, "highest_filled_level_eV": -8.41, "orbital_gap_eV": 7.33, "zero_point_energy_kJ_per_mol": 329.0, "entropy_at_298_K_J_per_mol_K": 478, "strongest_harmonic_infrared_bands_[cm⁻¹,km/mol]": [[305, 240], [845, 40], [1051, 40], [1512, 70], [3017, 108]], "atoms_Å": "La 0.000 0.000 0.000; Cl 0.605 1.298 -2.189; Cl -1.327 -2.248 -0.139; Cl 0.476 1.079 2.333; C 3.326 -0.226 0.084; N 2.261 -1.227 0.006; C 2.367 -2.000 -1.233; C 2.299 -2.113 1.171; H 4.312 -0.708 0.089; H 3.265 0.441 -0.776; H 3.215 0.358 0.998; H 2.308 -1.328 -2.090; H 3.320 -2.541 -1.273; H 1.550 -2.720 -1.287; H 3.250 -2.659 1.214; H 1.482 -2.833 1.111; H 2.190 -1.525 2.083"}}, {"species": "LaCl3", "name": "lanthanum trichloride", "formula": "Cl3La", "spin": "singlet", "starts_relaxed": {"by the learned potential": 16, "by DFT, until clearly higher": 3}, "in_PBE0-D3(BJ)": {"bonds_to_the_centre": [{"ligand": "Cl", "count": 3, "distances_Å": {"La–Cl": 2.573}, "bond_order": 1.01, "relaxed_force_constant_N_per_m": 160, "ligand's_intrinsic_charge_e": -0.4}], "angles_degrees": {"Cl–La–Cl": [119]}, "centre's_charge_e": {"intrinsic": 1.2, "Bader": 2.11}, "dipole_moment_D": 1.69, "highest_filled_level_eV": -8.9, "orbital_gap_eV": 6.33, "zero_point_energy_kJ_per_mol": 6.7, "entropy_at_298_K_J_per_mol_K": 358, "strongest_harmonic_infrared_bands_[cm⁻¹,km/mol]": [[311, 1], [326, 297]], "atoms_Å": "La 0.000 0.000 0.000; Cl 1.425 -1.490 -1.539; Cl 0.240 2.557 -0.159; Cl -1.061 -1.029 2.106"}}, {"species": "NMe3", "name": "trimethylamine", "formula": "C3H9N", "smiles": "CN(C)C", "spin": "singlet"}], "run_times": ["search over shapes, conformers and spins, with the learned potential OrbMol-v2, 3 runs (4 to 17 atoms): 17 to 75 s each on 4 vCPUs (AMD EPYC).", "PBE0-D3(BJ) relaxations and vibrations, in our DFT code (17 atoms): 388 s on 8 vCPUs (AMD EPYC).", "single points in four functionals, with PBE0's charges and bond orders, in our DFT code (17 atoms): 245 s on 8 vCPUs (AMD EPYC).", "PBE0-D3(BJ) relaxations and vibrations, in our DFT code, 2 runs (4 to 13 atoms): 19 to 248 s each on 4 vCPUs (AMD EPYC).", "single points in four functionals, with PBE0's charges and bond orders, in our DFT code, 2 runs (4 to 13 atoms): 40 to 87 s each on 4 vCPUs (AMD EPYC, Intel Xeon).", "PBE0 single points without and with spin–orbit coupling, in our DFT code (17 atoms): 25 s on 8 vCPUs (AMD EPYC).", "CCSD(T) in a triple-zeta basis, and MP2 in a quadruple-zeta one, in our DFT code (17 atoms): 566 s on 32 vCPUs (AMD EPYC).", "PBE0 single points without and with spin–orbit coupling, in our DFT code, 2 runs (4 to 13 atoms): 5 to 11 s each on 4 vCPUs (AMD EPYC).", "CCSD(T) in a triple-zeta basis, and MP2 in a quadruple-zeta one, in our DFT code, 2 runs (4 to 13 atoms): 22 to 38 s each on 8 vCPUs (AMD EPYC).", "PBE0-D3(BJ) single points of the two unrelaxed fragments, in our DFT code (4 atoms): 13 s on 8 vCPUs (AMD EPYC)."]}